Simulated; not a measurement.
{"formula": "Sc2S3", "space_group": "C2/c", "property": "lattice thermal conductivity", "of": {"temperature_K": 600}, "method": {"name": "the phonons' Boltzmann equation with three-phonon, four-phonon and isotope scattering, and wave-like tunnelling between branches, on forces from r²SCAN", "program": "The DFT code, phono3py 4.13 and FourPhonon 1.3, with our own scripts for the force constants", "known_error": "In our test of r²SCAN near 300 K on 44 crystals that are bonded in three dimensions, it lay typically 13% above single crystals' measured values and 50% above polycrystals', and one in ten was off by a factor of 2."}, "notes": ["The conductivity is a mean over directions, for the perfect lattice as it is at 0 K, whether or not that survives to this temperature.", "The force constants were fitted to the forces in 142 randomly displaced supercells, with Born charges found by perturbation theory with r²SCAN.", "The strongest bonds set the cubic forces' share, which says little of a loosely held atom.", "The carriers' medians are weighted by the heat that each mode carries, and that of the free path needn't be the product of the other two. These medians follow whichever modes still carry the heat, so more scattering can raise them.", "Branches are counted from the lowest at each wavevector.", "The phonons' mesh has 990 wavevectors, and a listed mode's share of the heat is that of all its equivalent wavevectors together. The modes nearest Γ also stand for the longer waves that the mesh misses, so their shares, and those of the lowest frequencies, depend on the mesh.", "Tunnelling between branches is in the conductivity, and is left out of the shares of the heat and of the medians.", "An element's sites are numbered in the order in which the structure lists them.", "Wavevectors q are in the reciprocal axes of the conventional cell.", "The remaining notes are on the crystal's structure and ground state.", "The gap in r²SCAN is typically 20 to 30% too narrow, by our tests."], "caution": "The crystal's structure or ground state is in some doubt; see the notes after the results.", "structure": {"cell": {"a": 6.487, "b": 10.964, "c": 6.362, "beta": 109.91}, "sites": [["Sc", "4e", 0, 0.2435, 0.25], ["Sc", "4e", 0, 0.588, 0.25], ["S", "4c", 0.25, 0.25, 0], ["S", "8f", 0.2307, 0.4117, 0.5001]], "relaxed_in": "r²SCAN", "starting_structure": "a calculated one from the Alexandria database"}, "values": {"conductivity_W_per_m_K": 2.6, "conductivity_by_axis_W_per_m_K": {"a": 2.4, "b": 2.5, "c": 3.0}, "isotopically_pure_conductivity_W_per_m_K": 2.6, "conductivity_in_100_nm_grains_W_per_m_K": 2.0, "conductivity_by_axis_within_one_100_nm_grain_W_per_m_K": {"a": 1.8, "b": 1.9, "c": 2.3}, "frequency_below_which_heat_is_carried_in_100_nm_grains_cm-1": {"50%": 76, "90%": 209}, "percent_of_heat_by_the_lowest_three_branches_in_100_nm_grains": 75, "lattice_thermal_diffusivity_mm2_per_s": 1.4, "isochoric_heat_capacity_MJ_per_m3_K": 1.89, "heat_carriers": {"median_free_path_nm": 19, "median_speed_km_per_s": 3.3, "median_lifetime_ps": 4.9, "percent_of_heat_capacity_that_carries_half_the_heat": 0.77}, "frequency_below_which_heat_is_carried_cm-1": {"50%": 62, "90%": 175}, "percent_of_heat_by_frequency_cm-1": {"0 to 50": 38, "50 to 100": 39, "100 to 150": 10, "150 to 200": 5, "200 to 250": 2, "250 to 300": 2, "over 300": 3}, "percent_of_heat_by_branch": {"1": 37, "2": 22, "3": 22, "4": 2, "5": 1, "6": 1, "7 to 30": 15}, "modes_that_carry_the_most_heat": [{"branch": 1, "at": "q = (1/9, 0, −1/11)", "equivalent_wavevectors": 2, "frequency_cm-1": 23, "speed_km_per_s": 3.5, "lifetime_ps": 85, "percent_of_heat": 3.2}, {"branch": 1, "at": "q = (0, 1/5, 0)", "equivalent_wavevectors": 2, "frequency_cm-1": 21, "speed_km_per_s": 3.4, "lifetime_ps": 76, "percent_of_heat": 3.1}, {"branch": 2, "at": "q = (1/9, 0, −1/11)", "equivalent_wavevectors": 2, "frequency_cm-1": 23, "speed_km_per_s": 3.5, "lifetime_ps": 74, "percent_of_heat": 2.8}, {"branch": 3, "at": "q = (1/9, 0, 0)", "equivalent_wavevectors": 2, "frequency_cm-1": 35, "speed_km_per_s": 5.8, "lifetime_ps": 26, "percent_of_heat": 2.7}, {"branch": 3, "at": "q = (0, 0, 1/11)", "equivalent_wavevectors": 2, "frequency_cm-1": 35, "speed_km_per_s": 6.8, "lifetime_ps": 22, "percent_of_heat": 2.7}, {"branch": 1, "at": "q = (1/9, 1/5, 0)", "equivalent_wavevectors": 4, "frequency_cm-1": 29, "speed_km_per_s": 3.3, "lifetime_ps": 36, "percent_of_heat": 2.2}, {"branch": 3, "at": "q = (0, 1/5, 0)", "equivalent_wavevectors": 2, "frequency_cm-1": 40, "speed_km_per_s": 6.5, "lifetime_ps": 11, "percent_of_heat": 1.6}, {"branch": 2, "at": "q = (0, 1/5, 1/11)", "equivalent_wavevectors": 4, "frequency_cm-1": 31, "speed_km_per_s": 3.9, "lifetime_ps": 17, "percent_of_heat": 1.4}], "heat_capacity_weighted_anharmonic_linewidth_percent_of_frequency": 3.8, "cubic_forces_at_classical_thermal_displacements_percent_of_harmonic": 24, "four_phonon_percent_of_heat_carrying_phonons_scattering": 10, "tunnelling_percent_of_conductivity": 14}, "ground_state": {"method": "r²SCAN", "program": "dft", "energy_above_hull_meV_per_atom": 29, "magnetic_order": "none"}, "notes_on_the_results": {"notes": ["The conductivity would be 10% higher without four-phonon scattering, and unchanged in the relaxation-time approximation.", "Our own correction for the longest sound waves, which phono3py's mesh samples poorly, gives 11% of the conductivity.", "The grains' walls are taken to scatter every phonon. The conductivity in grains includes 0.37 W/(m K) of tunnelling, which was calculated again with the walls' scattering added to the modes' widths. The values by axis within one grain include tunnelling.", "Tunnelling isn't calculated again for the mean values without four-phonon scattering and with one isotope of each element, but is held at 0.37 W/(m K).", "By the fitted force constants, the lowest optical mode at Γ is 116 cm⁻¹, with 95% of its kinetic energy on S (91% on S1); and the lowest mode of the waves that double the cell, at q = (1/2, 1/2, 0), is 69 cm⁻¹, with 55% of its kinetic energy on Sc (32% on Sc2 and 23% on Sc1) and 45% on S (32% on S2 and 13% on S1). A mode can be low because its atoms are heavy, so these shares needn't show which atom is held most loosely.", "A separate calculation of its harmonic spectrum, by frozen waves, found no imaginary mode at its own wavevectors.", "The remaining notes are on the crystal's structure and ground state.", "The crystal lies 29 meV per atom above another structure of this formula, one from the Materials Project in space group Fddd."]}, "run_times": {"this_property": ["Drawing of randomly displaced supercells: 2 s on 4 vCPUs (AMD EPYC).", "r²SCAN single point, 112 runs: from 7 s (40 atoms, 9 k-points) to 25 s (50 atoms, 2×2×2 k-mesh) on 16 vCPUs (AMD EPYC), summing to 21 min.", "r²SCAN single point, 34 runs (30 atoms): from 12 s (9 k-points) to 20 s (12 k-points) on 4 vCPUs (AMD EPYC), summing to 9.5 min.", "r²SCAN DFPT permittivity and Born charges with their ground state (10 atoms, 5×5×5 k-mesh, further k-points of its own for the field's response): 28 s on 16 vCPUs (AMD EPYC).", "phono3py and FourPhonon, phonon Boltzmann transport with three-phonon scattering and randomly sampled four-phonon processes, after a fit of force constants to given forces (10 atoms, 990 three-phonon q-points): 8.2 min on 16 vCPUs (AMD EPYC).", "Together these used 8.6 vCPU-hours."]}}